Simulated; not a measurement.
{"title": "A matched pair for the selective deposition of HfO₂: Hf(NMe₂)₄, with aniline as the inhibitor, on W(110) and on ZrO₂", "precursor": "Hf(NMe₂)₄ [tetrakis(dimethylamido)hafnium]", "inhibitor": "aniline", "co-reactant": "H₂O [water]", "series": ["Selective deposition: Hf(NMe₂)₄ [tetrakis(dimethylamido)hafnium], after each inhibitor, on two surfaces. The first is bare W(110), and the second is hydroxylated monoclinic ZrO₂(-111), with 4.5 bridging OH per nm²", "Selective deposition: Hf(NMe₂)₄ [tetrakis(dimethylamido)hafnium], after aniline, on two surfaces. The first is bare W(110), and the second is each member in turn"], "method": "Plane-wave PAW DFT, on periodic slabs. Learned potentials quenched any glass and proposed the poses and paths, and r²SCAN+rVV10 refined the lowest, so it gives the structures, bond lengths and charges. The other functionals' energies are single points on those structures, with hybrids only where the slab has a gap. A lower pose or path may exist, and only a few sorts of first reaction were searched. On a layer those were up to three sorts at what is left of the surface, and one attack on the inhibitor.", "known_errors": "Such calculations failed our test of whether they predict a measured selectivity. A kinetic rule, which we fixed beforehand, turned their energies into a call of growth on one surface, on the other, or with no selectivity. It was right for 22 of 50 published cases (44%), where always saying “no selectivity” is right for 25. Of the 25 selective cases it got 6 and had 3 backwards, and it called 9 of the other 25 selective. Where all the functionals agreed it was right for 19 of 38. On 24 further cases it got 11, as does that same guess. This tests the slabs, the energies and that rule together, and says nothing of any one energy's accuracy. The simpler comparisons of rates that are given here weren't tested themselves, and neither they nor the methods' agreement should be read as a forecast of whether or where a film grows. Each surface is one small, ideal patch, which is taken to stay as it is. A rate is that of the most reactive site that was found, however scarce, so a face with few such sites can seem as reactive as one with many. Steps, grain boundaries, dirt, later reactions, the precursor's decomposition in the gas and the growth of nuclei are left out, so a ratio of first steps' rates isn't a film's selectivity. This method's transition states missed our check against measurements: r²SCAN+rVV10 put 18 of 19, mostly of small molecules on silicon and metals, lower against the gas than experiments do, and was off by 0.38 eV on average (76% of their mean size, or 3.7 decades in a rate at 250 °C), and rev-vdW-DF2 by 0.30 eV (59%). A second check judged r²SCAN+rVV10's mean errors by pass marks that we fixed beforehand. Its measurements are mostly of small molecules, and its desorptions mostly of weakly bound ones, near 200 K. The 55 free-energy barriers to desorption from metals were 22% off, mostly too high, which passes, but is no better than guessing one value for all (rev-vdW-DF2 was 30% off, mostly too low, and misses). Without Au and Ag r²SCAN+rVV10's error is 32%, which would miss. The 31 on bare oxides and graphite were 18% off, which passes (rev-vdW-DF2 was 29% off, and misses). The 20 prefactors of desorption were 1.5 decades off, mostly too high, which only just passes, but is no better than guessing one value for all. The 16 free-energy barriers to a first reaction on metals were 26% off, mostly too low, which misses (rev-vdW-DF2 was 26% off, mostly too low, and misses). The 14 free-energy barriers to a layer's decomposition on metals were 51% off, mostly too high, which misses, and is no better than guessing one value for all (rev-vdW-DF2 was 50% off, and misses). The worst was four times too high, in a perfect layer that left its fragments no free site, and 3 more layers gave no value. The 10 chances that a precursor reacts at a collision were 4.2 decades off, too high in 8, which misses, and is no better than guessing one value for all (rev-vdW-DF2 was 4.0 decades off, too high in 8, and misses). About half of those references are our estimates from the dose that saturates a face, whereas the calculation is for its best site. The 12 chances that H₂ or CH₄ reacts at a collision with a metal were 1.6 decades off, too high in 12, which passes (rev-vdW-DF2 was 1.0 decades off, too high in 10, and passes). The 43 full layers' densities were 27% off, which misses. On metals the outcome was right for 42 of 43 molecules that react on heating, and 18 of 27 that leave whole, which misses. Another 5 of its slowest cases hadn't ended. No rate was checked for a precursor of Mo, Ru or Hf, on a native oxide, or for any precursor on a layer.", "definitions": "Energies are electronic ones, in eV, with no zero-point term. A binding energy, a top and a reaction energy count from the surface and the molecule apart, and are negative where they lie lower. A reaction's top is its highest saddle, or what stands in for one, and its products may lie higher still. Its barrier is that top above the whole molecule's bound state, as it's given. No barrier was searched between that state and the gas or a path's start, so the desorption barrier is taken as the binding's size. A reaction's values are those of the site where its path was followed, and its product may lie lower at another. A table of the fastest reaction's rates takes each method's own fastest at each temperature. But on a layer each reaction's way in from the gas was followed too, and gives the top where it's the harder step. A layer's loss counts from the intact layer, with any co-reactant apart. It's that of one of the better-held molecules, so a weaker one may go sooner, and the last ones later. A method that has no value for it is given r²SCAN+rVV10's in the fates. Those and the uptakes are a freshly dosed layer's, before any co-reactant. A star marks what is bound to the surface, and ·H a molecule or ligand that has taken up a hydrogen.", "rates": {"about": "Rates are by transition-state theory, from each named method's energies on r²SCAN+rVV10's structures, with a value for each temperature. The spread is the range of the methods' logarithms. rev-vdW-DF2 and optB88-vdW are close kin, so their agreement shows little. Gases are ideal, with their translation, rigid rotation, symmetry number and spin. Calculated vibrations are r²SCAN+rVV10's harmonic ones, of the whole molecule and of the surface's light atoms that it engages. A small imaginary one counts as real, and any under 50 cm⁻¹ is raised to that. Estimated vibrations come from a rule of ours, which turns a gas's rigid motions into soft vibrations and is fitted to calculated ones, so their prefactors are only typical ones. On 919 calculated states, most of them outside that fit, it misses the free energy's thermal part by 12% on average (about 13-fold in a rate at 280 °C), and by far more with bulky ligands, so it's shifted to match a like calculated state where there is one. For a bulky precursor that is bonded or reacting on an insulator's layer, that shift instead comes from fits of ours to how tightly its structure is held, made on about 4,000 calculated states. With each face left out in turn, they miss those states' thermal part by 5% on average (about threefold in a rate at 250 °C). They're less sure in the most crowded states, and at a top that is no saddle. On a conductor's layer the same fits are used, and are less sure, since they were made on insulators. They're corrected there by half of their mean miss on the clean face, for that precursor or else for others. Every site is taken to cover 0.2 nm², to match the calculated one, to ignore its neighbours and to trap each molecule that strikes it while it's empty. Desorption follows from that by detailed balance. “At once” marks a constant over kT/h, about 10¹³ s⁻¹, where this theory fails and no spread is given. A reaction's rate is how fast an unreacted site is converted for good, if that were its only reaction. A product can fall back until its by-product leaves, or until a further step uses it up, which is assumed to take a second. Only the time that a site spends unreacted is counted, so a rate can exceed that step's. A reaction with no barrier, whose product lies below the bound molecule, is taken straight from the gas, with no wait as that molecule, so its rate is an upper limit. A layer's group that leaves as a molecule counts as lost only once it's in the gas. An H atom that splits off an arriving molecule on a metal is assumed not to return. The rate includes the wait for a molecule, so it can't exceed the collisions, and methods that all reach that limit may still differ on the barrier. Tunnelling, other conformers and a weakly bound molecule's free gliding are left out, so the spread isn't the whole error. These are single steps on an ideal face, and not rates of growth.", "celsius": [150, 250, 350], "pressures_Pa": {"precursor": 10, "inhibitor": 100, "co-reactant": 100}}, "surfaces": {"W(110)": {"is": "bare W(110)", "work_function_eV": {"r²SCAN+rVV10": 4.99}}, "ZrO₂": {"is": "hydroxylated monoclinic ZrO₂(-111), with 4.5 bridging OH per nm²", "note": "Every OH bridges two Zr, whereas half of those on the like face of HfO₂ are terminal, so the two differ in their sites as well as their cation.", "slab's_band_edges_from_the_vacuum_eV": {"r²SCAN+rVV10": {"highest_filled": -6.52, "lowest_empty": -2.09}, "HSE06-D3(BJ)": {"highest_filled": -7.22, "lowest_empty": -1.67}}}}, "precursor_on_the_clean_surfaces": {"W(110)": {"cell": "1.13 nm², 64 atoms before the gas, 3×3 k-points and 510 eV", "whole_molecule": {"held_by": "3 bonds between its Hf and the face's W and 3 bonds between its N and the face's W", "shortest_distances_Å": {"its Hf to the face's W": 2.97, "its N to the face's W": 2.3}, "its_most_stretched_bond": "Hf–N, by 7%", "bader_charge_of_the_bound_molecule_e": -0.37, "binding_energy_eV": {"r²SCAN+rVV10": -4.02, "rev-vdW-DF2": -3.41, "optB88-vdW": -3.36, "spread": "0.66 eV (16%)"}, "vibrations": "calculated", "desorption": {"log10_prefactor_per_second_at_250_C": 23.8, "log10_rate_constant_per_second": {"r²SCAN+rVV10": [-23.7, -14.6, -8.5], "rev-vdW-DF2": [-16.6, -8.8], "optB88-vdW": [-15.9, -8.3, -3.2]}}}, "fastest_reaction_by_r²SCAN+rVV10_at_250_C": {"equation": "Hf(NMe₂)₄ → C₈H₂₃HfN₄* + H*, by C–H scission", "sort": "scission of one of its C–H bonds", "lengths_at_its_top_Å": {"C–H, parting": 1.48}, "bader_charge_of_the_gas's_atoms_at_its_end_e": -1.24, "vibrations": "calculated", "log10_prefactor_per_second_at_250_C": 13.2}, "other_reactions": [{"equation": "Hf(NMe₂)₄ → Hf(NMe₂)₃* + NMe₂*", "doubts": ["Some of these results are doubtful; see the notes after them."], "notes_on_the_results": {"doubts": ["At 250 °C its product mostly falls back.", "One of its bonds parts where no saddle was located, so its saddle is that of another stage."]}}]}, "ZrO₂": {"cell": "1.33 nm², 126 atoms before the gas, 1×1 k-points and 540 eV", "doubts": ["Some of these results are doubtful; see the notes after them."], "whole_molecule": {"held_by": "2 bonds between its Hf and the face's O, 2 bonds between its N and the face's Zr and 1 hydrogen bond between its N and the face's H", "shortest_distances_Å": {"its Hf to the face's O": 2.16, "its N to the face's Zr": 2.42, "its N to the face's H": 1.93}, "its_most_stretched_bond": "Hf–N, by 14%", "bader_charge_of_the_bound_molecule_e": 0.07, "binding_energy_eV": {"r²SCAN+rVV10": -2.99, "rev-vdW-DF2": -2.35, "optB88-vdW": -2.74, "HSE06-D3(BJ)": -3.18, "ωB97M-V": -3.26, "spread": "0.91 eV (30%)"}, "vibrations": "calculated", "desorption": {"log10_prefactor_per_second_at_250_C": 25.3, "log10_rate_constant_per_second": {"r²SCAN+rVV10": [-8.6, -2.1, 2.3], "rev-vdW-DF2": [-1.0, 4.0, 7.4], "optB88-vdW": [-5.6, 0.3, 4.3], "HSE06-D3(BJ)": [-10.9, -3.9, 0.7], "ωB97M-V": [-11.8, -4.7, 0.1], "spread": [10.8, 8.7, 7.3]}}}, "fastest_reaction_by_r²SCAN+rVV10_at_250_C": {"equation": "O–H* + Hf(NMe₂)₄ → O–Hf(NMe₂)₃* + HNMe₂", "doubts": ["Its top is the highest structure on the lowest way through all that DFT's search calculated, and may be no true saddle.", "Some of these results are doubtful; see the notes after them."], "sort": "exchange of its NMe₂ with the face's O–H", "lengths_at_its_top_Å": {"O–H, parting": 1.19, "H–N, forming": 1.36, "Hf–O, forming": 2.13}, "reaction_energy_with_the_by_product_in_the_gas_eV": {"r²SCAN+rVV10": -3.19, "rev-vdW-DF2": -2.72, "optB88-vdW": -2.97, "HSE06-D3(BJ)": -3.5, "ωB97M-V": -3.37, "spread": "0.78 eV (24%)"}, "desorption_barrier_of_the_by_product_eV": {"r²SCAN+rVV10": 0.72, "rev-vdW-DF2": 0.64, "optB88-vdW": 0.77, "HSE06-D3(BJ)": 0.72, "ωB97M-V": 0.7, "spread": "0.13 eV (18%)"}, "vibrations": "calculated", "log10_prefactor_per_second_at_250_C": 12.8, "notes_on_the_results": {"doubts": ["An approximate top stands in for its transition state, so its rate is rough."]}}, "other_reactions": [{"equation": "Hf(NMe₂)₄ → Hf(NMe₂)₃* + NMe₂*", "notes_on_the_results": {"doubts": ["At 250 °C its product mostly falls back."]}}], "notes_on_the_results": {"doubts": ["The face has rearranged under the bound molecule, in that 1 of its Zr–O bonds parted. The binding includes that, and no barrier to it was searched for."]}}}, "inhibitor_on_the_clean_surfaces": {"W(110)": {"cell": "1.13 nm², 64 atoms before the gas, 3×3 k-points and 510 eV", "whole_molecule": {"held_by": "10 bonds between its C and the face's W and 1 bond between its N and the face's W", "shortest_distances_Å": {"its C to the face's W": 2.19, "its N to the face's W": 2.28}, "its_most_stretched_bond": "C–C, by 6%", "bader_charge_of_the_bound_molecule_e": -1.12, "binding_energy_eV": {"r²SCAN+rVV10": -3.68, "rev-vdW-DF2": -3.2, "optB88-vdW": -2.91, "spread": "0.77 eV (21%)"}, "vibrations": "calculated", "desorption": {"log10_prefactor_per_second_at_250_C": 19.5, "log10_rate_constant_per_second": {"r²SCAN+rVV10": [-24.6, -16.1, -10.4], "rev-vdW-DF2": [-18.8, -11.5, -6.5], "optB88-vdW": [-15.3, -8.7, -4.2], "spread": [9.3, 7.4, 6.2]}}}, "fastest_reaction_by_r²SCAN+rVV10_at_250_C": {"equation": "aniline → NHPh* + H*, by N–H scission", "doubts": ["Some of these results are doubtful; see the notes after them."], "sort": "scission of its N–H bond", "lengths_at_its_top_Å": {"N–H, parting": 1.38}, "bader_charge_of_the_gas's_atoms_at_its_end_e": -1.82, "vibrations": "calculated", "log10_prefactor_per_second_at_250_C": 13.5, "notes_on_the_results": {"doubts": ["By r²SCAN+rVV10 at 250 °C its H could return within a second, so its rate holds only if that H is carried off.", "Its reaction energy is that of a lower form of the product, to which no way was calculated."]}}, "other_reactions": [{"equation": "aniline → C₆H₆N* + H*, by C–H scission"}]}, "ZrO₂": {"cell": "1.33 nm², 126 atoms before the gas, 1×1 k-points and 540 eV", "doubts": ["Some of these results are doubtful; see the notes after them."], "whole_molecule": {"held_by": "1 bond between its N and the face's Zr and 1 hydrogen bond between its H and the face's O", "shortest_distances_Å": {"its N to the face's Zr": 2.45, "its H to the face's O": 1.93}, "bader_charge_of_the_bound_molecule_e": 0.06, "binding_energy_eV": {"r²SCAN+rVV10": -1.61, "rev-vdW-DF2": -1.47, "optB88-vdW": -1.65, "HSE06-D3(BJ)": -1.82, "ωB97M-V": -1.69, "spread": "0.35 eV (22%)"}, "vibrations": "calculated", "desorption": {"log10_prefactor_per_second_at_250_C": 17.7, "log10_rate_constant_per_second": {"r²SCAN+rVV10": [-0.1, 3.3, 5.6], "rev-vdW-DF2": [1.6, 4.7, 6.8], "optB88-vdW": [-0.5, 3.0, 5.3], "HSE06-D3(BJ)": [-2.6, 1.3, 3.9], "ωB97M-V": [-1.1, 2.6, 5.0], "spread": [4.2, 3.4, 2.9]}}}, "fastest_reaction_by_r²SCAN+rVV10_at_250_C": {"equation": "OH* + aniline → NHPh* + H₂O", "sort": "condensation of its N–H with the face's O–H group", "lengths_at_its_top_Å": {"N–H, parting": 1.36, "H–O, forming": 1.17, "Zr–N, forming": 2.34}, "reaction_energy_with_the_by_product_in_the_gas_eV": {"r²SCAN+rVV10": 0.06, "rev-vdW-DF2": 0.13, "optB88-vdW": 0.01, "HSE06-D3(BJ)": -0.18, "ωB97M-V": -0.02, "spread": "0.31 eV"}, "desorption_barrier_of_the_by_product_eV": {"r²SCAN+rVV10": 1.26, "rev-vdW-DF2": 1.11, "optB88-vdW": 1.16, "HSE06-D3(BJ)": 1.22, "ωB97M-V": 1.22, "spread": "0.15 eV (12%)"}, "vibrations": "calculated", "log10_prefactor_per_second_at_250_C": 12.4}, "other_reactions": [{"equation": "aniline → NHPh* + H*, by N–H scission", "notes_on_the_results": {"doubts": ["At 250 °C its product mostly falls back."]}}], "notes_on_the_results": {"doubts": ["The face has rearranged under the bound molecule, in that 1 of its Zr–O bonds parted. The binding includes that, and no barrier to it was searched for."]}}}, "inhibitor_layers": {"W(110)": {"form": "a layer of C₆H₆N from aniline, held by N–W and C–W bonds (aniline → C₆H₆N* + ½ H₂)", "molecules_in_the_cell": 4, "molecules_per_nm2": 2.7, "height_Å": 3.5, "bonds_to_the_face": {"N–W": {"for_each_molecule": 2.0, "mean_Å": 2.21}, "C–W": {"for_each_molecule": 6.0, "mean_Å": 2.4}}, "share_of_the_face_hidden_from_above": 0.9, "widest_opening_from_above_Å": 1.9, "widest_opening_with_one_missing_Å": 4.2, "energy_of_adding_the_first_eV": {"r²SCAN+rVV10": -3.16, "rev-vdW-DF2": -2.84, "optB88-vdW": -2.62, "spread": "0.54 eV (17%)"}, "loss_by_H₂O": {"equation": "C₆H₆N* + H₂O → aniline + OH*", "doubts": ["Some of these results are doubtful; see the notes after them."], "note": "In r²SCAN+rVV10 its top is crossed far faster than this, and the rate is set by the escape of what leaves.", "vibrations": "calculated", "notes_on_the_results": {"doubts": ["The layer is crowded, in that its weakest molecule gains 1.6 eV less than a lone one in r²SCAN+rVV10. Any one molecule's loss can relieve that, so a fast loss may only thin the layer."]}}}, "ZrO₂": {"form": "a layer of C₆H₆N from aniline, held by N–Zr bonds, in place of some of the face's OH (aniline + OH* → C₆H₆N* + H₂O)", "molecules_in_the_cell": 3, "molecules_per_nm2": 2.3, "height_Å": 3.4, "bonds_to_the_face": {"N–Zr": {"for_each_molecule": 1.0, "mean_Å": 2.18}, "C–Zr": {"for_each_molecule": 0.3, "mean_Å": 2.8}}, "share_of_the_face_hidden_from_above": 0.75, "widest_opening_from_above_Å": 3.0, "widest_opening_with_one_missing_Å": 6.3, "face's_protons_left_in_the_cell": {"O–H": 3}, "energy_of_adding_the_first_eV": {"r²SCAN+rVV10": 0.06, "rev-vdW-DF2": 0.13, "optB88-vdW": 0.01, "HSE06-D3(BJ)": -0.19, "ωB97M-V": -0.02, "spread": "0.32 eV"}, "loss_by_heat": {"equation": "C₆H₆N* + H* → aniline", "note": "In r²SCAN+rVV10 its top is crossed far faster than this, and the rate is set by the escape of what leaves.", "reaction_energy_with_the_by_product_adsorbed_eV": {"r²SCAN+rVV10": -0.1, "rev-vdW-DF2": -0.18, "optB88-vdW": -0.2, "HSE06-D3(BJ)": -0.12, "ωB97M-V": -0.1, "spread": "0.10 eV (100%)"}, "reaction_energy_with_the_by_product_in_the_gas_eV": {"r²SCAN+rVV10": 1.62, "rev-vdW-DF2": 1.35, "optB88-vdW": 1.58, "HSE06-D3(BJ)": 1.8, "ωB97M-V": 1.77, "spread": "0.45 eV (28%)"}, "vibrations": "calculated", "log10_rate_per_molecule_per_second": {"r²SCAN+rVV10": [-1.3, 2.4, 4.8], "rev-vdW-DF2": [1.2, 4.4, 6.6], "optB88-vdW": [-1.7, 2.1, 4.6], "HSE06-D3(BJ)": [-3.5, 0.6, 3.3], "ωB97M-V": [-3.0, 1.0]}}, "loss_by_H₂O": {"equation": "C₆H₆N* + H₂O → aniline + OH*", "doubts": ["Some of these results are doubtful; see the notes after them."], "vibrations": "calculated", "notes_on_the_results": {"doubts": ["Its path passes through a minimum at -1.50 eV in r²SCAN+rVV10, and its rate includes the wait there, with another state's vibrations standing in for that minimum's."]}}}}, "precursor_on_a_full_layer": {"W(110)": {"cell": "1.48 nm², with 136 atoms in the slab and its layer, 2×2 k-points and a cutoff of 510 eV", "whole_molecule": {"held_by": "no bond or hydrogen bond, going by distances", "shortest_distances_Å": {"its H to an inhibitor's H": 2.1}, "height_of_its_Hf_above_the_undisturbed_layer's_highest_heavy_atom_Å": 1.7, "bader_charge_of_the_bound_molecule_e": -0.01, "binding_energy_eV": {"r²SCAN+rVV10": -0.97, "rev-vdW-DF2": -0.82, "optB88-vdW": -1.12, "spread": "0.30 eV (31%)"}, "vibrations": "estimated", "desorption": {"log10_prefactor_per_second_at_250_C": 19.1, "log10_rate_constant_per_second": {"r²SCAN+rVV10": [8.8, 10.8, 12.1], "rev-vdW-DF2": [10.6, 12.3, "at once"], "optB88-vdW": [7.1, 9.4, 11.0], "spread": [3.5, 2.9, null]}}}, "fastest_reaction_by_r²SCAN+rVV10_at_250_C": {"equation": "Hf(NMe₂)₄ → C₈H₂₃HfN₄* + H*, by C–H scission", "doubts": ["Some of these results are doubtful; see the notes after them."], "sort": "scission of one of its C–H bonds", "lengths_at_its_top_Å": {"C–H, parting": 1.63}, "vibrations": "estimated", "log10_prefactor_per_second_at_250_C": 11.6, "notes_on_the_results": {"doubts": ["By r²SCAN+rVV10 at 250 °C its H could return within a second, so its rate holds only if that H is carried off.", "Its saddle wasn't followed down to the reactants and the products.", "The search moved inhibitors by up to 1.9 Å across the face, and the energies include that. No barrier to those moves was calculated, so the layer may block more than this shows."]}}, "other_reactions": [{"equation": "Hf(NMe₂)₄ → Hf(NMe₂)₃* + NMe₂*", "doubts": ["Some of these results are doubtful; see the notes after them."], "notes_on_the_results": {"doubts": ["At 250 °C its product mostly falls back.", "The search moved inhibitors by up to 2.3 Å across the face, and the energies include that. No barrier to those moves was calculated, so the layer may block more than this shows."]}}, {"equation": "[C₆H₅N]H* + Hf(NMe₂)₄ → [C₆H₅N]Hf(NMe₂)₃* + HNMe₂, where the inhibitor's group is in square brackets"}]}}, "precursor_on_a_layer_with_one_molecule_missing": {"W(110)": {"cell": "1.48 nm², with 123 atoms in the slab and its layer, 2×2 k-points and a cutoff of 510 eV", "whole_molecule": {"held_by": "hydrogen bonding of its N to an inhibitor's H", "shortest_distances_Å": {"its N to an inhibitor's H": 2.35}, "height_of_its_Hf_above_the_undisturbed_layer's_highest_heavy_atom_Å": 2.6, "bader_charge_of_the_bound_molecule_e": -0.05, "binding_energy_eV": {"r²SCAN+rVV10": -1.08, "rev-vdW-DF2": -0.88, "optB88-vdW": -1.17, "spread": "0.29 eV (27%)"}, "vibrations": "estimated", "desorption": {"log10_prefactor_per_second_at_250_C": 19.1, "log10_rate_constant_per_second": {"r²SCAN+rVV10": [7.6, 9.8, 11.3], "rev-vdW-DF2": [10.0, 11.7, 12.9], "optB88-vdW": [6.4, 8.9, 10.5], "spread": [2.8, 2.4]}}}, "fastest_reaction_by_r²SCAN+rVV10_at_250_C": {"equation": "[C₆H₅N]H* + Hf(NMe₂)₄ → [C₆H₅N]Hf(NMe₂)₃* + HNMe₂, where the inhibitor's group is in square brackets", "sort": "an attack at the inhibitor's own N–H", "lengths_at_its_top_Å": {"N–H, parting": 1.43, "H–N, forming": 1.23, "Hf–N, forming": 3.92}, "reaction_energy_with_the_by_product_in_the_gas_eV": {"r²SCAN+rVV10": -1.25, "rev-vdW-DF2": -0.98, "optB88-vdW": -1.15, "spread": "0.27 eV (22%)"}, "desorption_barrier_of_the_by_product_eV": "The products lie under 0.1 eV higher apart than where the path ended, which may be a strained state.", "vibrations": "estimated", "log10_prefactor_per_second_at_250_C": 11.6}, "other_reactions": [{"equation": "Hf(NMe₂)₄ → C₈H₂₃HfN₄* + H*, by C–H scission", "r²SCAN+rVV10": {"reaction_energy_eV": -1.73}}]}, "ZrO₂": {"note": "These take the layer as given, though r²SCAN+rVV10 doesn't show it to stay at 250 or 350 °C.", "cell": "1.33 nm², with 148 atoms in the slab and its layer, 1×1 k-points and a cutoff of 540 eV", "not_searched": ["The clean face's reaction Hf(NMe₂)₄ → Hf(NMe₂)₃* + NMe₂* wasn't searched here."], "whole_molecule": {"held_by": "hydrogen bonding of its N to the face's H", "shortest_distances_Å": {"its N to the face's H": 2.11}, "height_of_its_Hf_above_the_undisturbed_layer's_highest_heavy_atom_Å": 0.5, "bader_charge_of_the_bound_molecule_e": 0.05, "binding_energy_eV": {"r²SCAN+rVV10": -1.16, "rev-vdW-DF2": -0.91, "optB88-vdW": -1.34, "HSE06-D3(BJ)": -1.36, "ωB97M-V": -1.27, "spread": "0.45 eV (39%)"}, "vibrations": "estimated", "desorption": {"log10_prefactor_per_second_at_250_C": 19.1, "log10_rate_constant_per_second": {"r²SCAN+rVV10": [6.6, 9.0, 10.6], "rev-vdW-DF2": [9.6, 11.4, 12.7], "optB88-vdW": [4.5, 7.3, 9.2], "HSE06-D3(BJ)": [4.2, 7.0, 9.0], "ωB97M-V": [5.2, 7.9, 9.7], "spread": [5.4, 4.4, 3.7]}}}, "fastest_reaction_by_r²SCAN+rVV10_at_250_C": {"equation": "O–H* + Hf(NMe₂)₄ → O–Hf(NMe₂)₃* + HNMe₂", "doubts": ["Some of these results are doubtful; see the notes after them."], "sort": "exchange of its NMe₂ with the face's O–H", "lengths_at_its_top_Å": {"O–H, parting": 1.24, "H–N, forming": 1.24, "Hf–O, forming": 2.22}, "reaction_energy_with_the_by_product_in_the_gas_eV": {"r²SCAN+rVV10": -2.31, "rev-vdW-DF2": -1.91, "optB88-vdW": -2.27, "HSE06-D3(BJ)": -2.56, "ωB97M-V": -2.57, "spread": "0.66 eV (29%)"}, "desorption_barrier_of_the_by_product_eV": "The products lie under 0.1 eV higher apart than where the path ended, which may be a strained state.", "vibrations": "estimated", "notes_on_the_results": {"doubts": ["Other bonds changed too, or an inhibitor was pushed up, and the energies include that."]}}, "other_reactions": [{"equation": "[C₆H₅N]H* + Hf(NMe₂)₄ → [C₆H₅N]Hf(NMe₂)₃* + HNMe₂, where the inhibitor's group is in square brackets", "r²SCAN+rVV10": {"reaction_energy_with_the_by_product_in_the_gas_eV": -2.71}}, {"equation": "Hf(NMe₂)₄ → its products* (Hf–N parted)", "doubts": ["Some of these results are doubtful; see the notes after them."], "r²SCAN+rVV10": {"reaction_energy_eV": -1.9}, "notes_on_the_results": {"doubts": ["No barrier was found.", "At 250 °C its product mostly falls back.", "That nothing hinders its way from the gas is the learned potential's finding alone.", "Other bonds changed too, or an inhibitor was pushed up, and the energies include that."]}}]}}, "comparison": {"about": "These are calculated steps on ideal slabs, and no forecast of whether or where a film grows, even where the methods agree. A rule that we built on such steps called 22 of 50 published cases of selective deposition rightly (44%), where always saying “no selectivity” gets 25. What follows comes from the same states as the rates above. The precursor's uptake is how often an empty site gains it for at least a second. Where the bound molecule stays that long, every collision is assumed to count, less any that a calculated saddle before that state turns back. Otherwise it's the collisions times the chance of its likeliest reaction that leaves its central atom there. It has a range where a product can fall back or carry that atom off, or where the whole molecule, if it ignored its neighbours, would fill most sites but leaves within a second, as the further step that uses that state up takes a second or no time. Where r²SCAN+rVV10 has a by-product leave within that second, its calculated exit is the further step, and gives no range. By our own criterion the inhibitor stays where a lone molecule takes the layer's form within 100 s at 100 Pa, and then can't return to the gas within a second. A form that loses an H to a metal, or an acidic one to a bare metallic nitride's N or a metal's adsorbed O (whose hop to the metal is assumed), stays instead unless it's over 0.2 eV uphill in free energy, with that H adsorbed or gone as H₂ at 0.1 Pa, and always where we lack the H's energy. The layer is then taken to be complete, unless heat removes one of its molecules, or takes one over the top of a scission on a metal (other than a β hydrogen's), within a second, which may only thin it, and the precursor then has no rate. Nor has it where a form that wouldn't last crosses such a top, or loses one of two fragments other than H, sooner than it returns to the gas. Otherwise, where no form stays the surface is taken to be clean, though a few molecules may still break there, and where only another form does, whose layer wasn't calculated, the precursor has no rate. A layer is full by our own cut-off on what a further molecule gains, and a missing molecule's site is as it was before the inhibitor came. Further bonds, cross-links and reactions of a molecule's leftover ligands are left out, and only a few sorts of loss were searched. A form that has given off a by-product is assumed not to return, though on a hydroxylated oxide it might, by taking a neighbouring OH's proton.", "the_inhibitor's_fate": {"W(110)": {"note": "These leave out its decomposition, which has no calculated rate.", "r²SCAN+rVV10": ["stays unless it decomposes", "stays unless it decomposes", "stays unless it decomposes"], "rev-vdW-DF2": ["stays unless it decomposes", "stays unless it decomposes", "stays unless it decomposes"], "optB88-vdW": ["stays unless it decomposes", "stays unless it decomposes", "stays unless it decomposes"]}, "ZrO₂": {"rev-vdW-DF2": ["thins or decomposes", "thins or decomposes", "thins or decomposes"], "optB88-vdW": ["stays but takes a proton back", "thins or decomposes", "thins or decomposes"], "HSE06-D3(BJ)": ["stays but takes a proton back", "thins or decomposes", "thins or decomposes"], "ωB97M-V": ["stays but takes a proton back", "thins or decomposes", "thins or decomposes"]}}, "log10_of_the_precursor's_uptake_on_W(110)_over_that_on_ZrO₂": {"without the inhibitor": {"r²SCAN+rVV10": [0.0, 0.0, 0.0], "rev-vdW-DF2": [0.0, 0.0, 0.0], "optB88-vdW": [0.0, 0.0, 0.0], "spread": [0.0, 0.0, 0.0]}}, "at_250_C": {"the inhibitor": "By r²SCAN+rVV10, on W(110) the inhibitor stays unless it decomposes, and on ZrO₂ it thins or decomposes. On W(110) no rate is given for the layer's loss by heat. On ZrO₂ heat removes a better-held molecule of the layer in about 10^-2 s (C₆H₆N* + H* → aniline, +1.6 eV). What that leaves can differ from the calculated gap. On ZrO₂ H₂O removes a better-held molecule of the layer in about 10^-4 s (C₆H₆N* + H₂O → aniline + OH*, +0.1 eV). What that leaves can differ from the calculated gap.", "without the inhibitor": "By r²SCAN+rVV10, on W(110) the precursor binds by 4.0 eV and stays, and is assumed to be taken up at every collision, which is an upper limit, as any barrier on its way in is left out. On ZrO₂ the precursor binds by 3.0 eV and stays, and is assumed to be taken up at every collision, which is an upper limit, as any barrier on its way in is left out. On ZrO₂ the face has to rearrange to reach its bound state. Its calculated uptake is within tenfold on the two by all 3 methods. It's over 1 s⁻¹ on both by all 3 methods."}}, "run_times": {"about": "Measured hours of all the calculations that this pair draws on, most of which other records share. A card is a GPU.", "programs": ["dft", "dft", "PET-MAD-S 1.6.0", "dft-python", "simple-dftd3 1.7"], "r²SCAN+rVV10": {"core_hours": 1454.81}, "rev-vdW-DF2": {"core_hours": 157.27}, "optB88-vdW": {"core_hours": 164.96}, "HSE06-D3(BJ)": {"core_hours": 27.82, "card_hours": 0.28}, "ωB97M-V": {"core_hours": 101.34, "card_hours": 0.66}, "searches, and other runs": {"core_hours": 784.13, "card_hours": 0.4}}}